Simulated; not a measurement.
{"formula": "PdPt4Se8", "space_group": "R-3m", "property": "orbital make-up of the electronic states", "method": {"name": "r²SCAN, with Löwdin's projections of the states", "program": "our DFT code", "known_error": "In our tests on 61 crystals, our DFT code and VASP agreed within 0.05 eV on a centre and 1 point on a share nine times in ten, but another choice of orbitals often changes a share by 10 to 60% of itself, and typically moves a centre by 0.1 eV, or by 0.3 for an early metal's d and 0.7 for a metal's p."}, "notes": ["Our DFT code projects the states on free atoms' orbitals, made orthogonal by Löwdin's method, and our own script averages over energy, so counts and shares are approximate.", "A shell's centre is the mean energy of the middle 80% of its filled states, over all its element's atoms, and its marks are the means around their 10% and 90% points. Its count includes its share of the bonds, so a formally empty shell has one too.", "Energies are from the Fermi level, and states are counted down to −12 eV, or −17 for Se 4p. A shell may have gaps between its marks, so its centre is a mean and needn't be a level. Weight in a distant band can pull a mark far out, and the centre too.", "Densities of states are of both spins, and are converged to about 5%, except beside narrow peaks and in dips. Those at the Fermi level are averaged over about 0.1 eV, so beside a steep edge they take in its tail.", "The rest of the states lies in shells that aren't named, such as most elements' outer s, or in no orbital, as between the atoms. Most metals' empty p shells aren't projected on, so their neighbours' counts and shares take in part of that weight.", "These states are calculated without spin–orbit coupling, which would split Pt 5d and Se 4p."], "values": {"filled_shells": {"Pd 4d": {"electrons_per_atom": 9.2, "centre_eV": -2.24, "lower_mark_eV": -4.5, "upper_mark_eV": -1.0}, "Pt 5d": {"electrons_per_atom": 8.5, "centre_eV": -4.23, "lower_mark_eV": -6.2, "upper_mark_eV": -2.0}, "Se 4p": {"electrons_per_atom": 4.3, "centre_eV": -3.95, "lower_mark_eV": -6.5, "upper_mark_eV": -1.2}}, "states_at_the_fermi_level_per_eV_per_atom": 0.16, "mean_states_per_eV_per_atom_in_ranges_from_the_fermi_level": {"−1.5 to 0 eV": 0.47, "−0.3 to 0 eV": 0.2, "0 to 0.3 eV": 0.12, "0 to 1.5 eV": 0.55}, "shares_at_the_fermi_level_percent": {"Se 4p": 46, "Pd 4d": 23, "Pt 5d": 20, "the rest": 11}, "states_at_the_fermi_level_per_eV_per_atom_of_its_element": {"Pd 4d": 0.48, "Pt 5d": 0.11, "Se 4p": 0.12}}, "structure": {"cell": {"a": 7.424, "c": 18.385}, "sites": [["Pd", "3a", 0, 0, 0], ["Pt", "3b", 0, 0, 0.5], ["Pt", "9d", 0.5, 0, 0.5], ["Se", "6c", 0, 0, 0.2387], ["Se", "18h", 0.1611, 0.8389, 0.0933]], "relaxed_in": "r²SCAN", "starting_structure": "a calculated one from the Alexandria database"}, "ground_state": {"method": "r²SCAN", "program": "our DFT code", "energy_above_hull_meV_per_atom": 57, "magnetic_order": "none"}, "notes_on_the_results": {"notes": ["Within 1.5 eV of the Fermi level the density of states, per eV and atom and averaged over about 0.1 eV, is highest (1.36) at the lower end of that range. Within 1.5 eV of the Fermi level it is lowest (0.12) at +0.20 eV."]}, "run_times": {"this_property": ["Our DFT code, r²SCAN single point with density of states (13 atoms, 6×6×6 k-mesh, 11×11×11 k-mesh for the density of states): 30 s on 16 vCPUs (AMD EPYC)."]}}